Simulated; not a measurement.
{"property": "how strain changes a point defect's energies", "host": "fcc Al", "formula": "Al", "defect": "Hf on a site of Al", "symbol": "Hf_Al", "method": "Plane-wave PAW DFT, in a supercell of 108 sites with 8×8×8 k-points, Methfessel–Paxton smearing of 0.2 eV and the defect's own symmetry, at 0 K and without vibrations, dispersion or spin–orbit coupling. It started on that site and was rattled and relaxed, and no other site was searched. PBEsol relaxed the atoms to 0.005 eV/Å without strain, and to 0.01 at each strain of the series. r²SCAN and RPBE each moved the atoms again, without strain. Each method has its own lattice and elastic constants, and its cutoff's middle is 390 eV in PBEsol, 450 eV in r²SCAN and 390 eV in RPBE. Each relaxed cell was searched for lower electronic states of that symmetry. A strained one starts from the unstrained structure and magnetic order, so another form may come lower under strain. Dipoles come from the stress less the perfect supercell's, averaged over the defect's own symmetry.", "known_error": "On about 4×4×4 k-points the main method (PBEsol, or RPBE in Fe, Co and Ni) missed 63 measured volumes of solutes and vacancies in elemental metals by just over 25% of their mean size on average, with every clear sign right, which narrowly fails a mark that was set beforehand. It was worst in iron and for both vacancies that were checked, whose contractions came out about twice the measured ones. No compound was checked. The series' departures from straight lines depend on the k-mesh, and are unsure.", "definitions": "Strain and stress are positive in tension. The conventional cell's a lies along x and its b in the plane of x and y, and tensors are listed as xx, yy, zz, yz, xz and xy. The elastic dipole is minus the formation energy's slope in the strain, with the atoms' chemical potentials fixed. The relaxation volume is that energy's slope in the pressure, where 1 Å³ is 6.24 meV/GPa. It's the crystal's change of volume at a fixed number of sites. An atom's listed neighbours are only its nearest, and may leave out bonds that are over about a tenth longer. Under biaxial strain the crystal is a film on the named plane with a free face, and under uniaxial stress a bar along the named direction with free sides, both by linear elasticity.", "notes": [], "host_crystal": {"space_group": "Fm-3m", "a_b_c_Å": {"PBEsol": [4.015, 4.015, 4.015], "r²SCAN": [3.994, 3.994, 3.994], "RPBE": [4.065, 4.065, 4.065]}, "volume_per_atom_Å3": {"PBEsol": 16.18, "r²SCAN": 15.93, "RPBE": 16.8}, "bulk_modulus_GPa": {"PBEsol": 82, "r²SCAN": 92, "RPBE": 76}, "elastic_constants_in_PBEsol_GPa": {"C11": 118, "C12": 64, "C44": 36}}, "structure_in_PBEsol": {"point_group_within_0.04_Å": "m-3m", "in_words": "One Hf has 12 Al at 2.86 Å, and lies on a site of Al, which in the perfect crystal has 12 neighbours at a mean 2.84 Å.", "nearest_atoms_Å": ["Hf 0.00 0.00 0.00", "Al 2.02 2.02 0.00", "Al 2.02 0.00 2.02", "Al 2.02 0.00 -2.02", "Al -2.02 2.02 0.00", "Al -2.02 -2.02 0.00", "Al 0.00 -2.02 -2.02", "Al -2.02 0.00 2.02", "Al 0.00 2.02 2.02", "Al 0.00 -2.02 2.02", "Al 2.02 -2.02 0.00", "Al -2.02 0.00 -2.02", "Al 0.00 2.02 -2.02"]}, "Bader_charges_and_volumes_in_PBEsol": "Hf +0.44 e and 17.9 Å³", "elastic_dipole_eV": {"PBEsol": [2.9, 2.9, 2.9, 0.0, 0.0, 0.0], "r²SCAN": [4.2, 4.2, 4.2, 0.0, 0.0, 0.0], "RPBE": [3.2, 3.2, 3.2, 0.0, 0.0, 0.0]}, "relaxation_volume_Å3": {"PBEsol": 5.7, "r²SCAN": 7.3, "RPBE": 6.7}, "slopes_of_the_formation_energy": {"meV_per_%_of_biaxial_strain": {"(1 1 1)": {"PBEsol": -33, "r²SCAN": -50, "RPBE": -34}}, "meV_per_%_of_strain_under_uniaxial_stress": {"[1 0 0]": {"PBEsol": -9, "r²SCAN": -14, "RPBE": -9}}}, "agreement_of_the_methods": "Each of the defect's volumes and slopes has 3 methods. Of the 3 that aren't close to zero, they agree on every sign, and their range is a median 35% of the largest size.", "series_in_PBEsol": {"hydrostatic_pressure": {"volume_change_%": [-1.5, 0.0, 1.5], "pressure_GPa": [1.28, 0.0, -1.19], "defect": {"change_in_formation_energy_meV": [46, 0, -42], "mean_distance_from_Hf_to_its_12_nearest_Al_Å": [2.843, 2.857, 2.872]}}, "biaxial_strain_on_(1 1 1)": {"strain_%": [-2.0, -1.0, 0.0, 1.0, 2.0], "stress_GPa": [-3.16, -1.48, 0.0, 1.28, 2.36], "volume_change_per_unit_strain": 1.12, "defect": {"change_in_formation_energy_meV": [92, 42, 0, -19, -31], "mean_distance_from_Hf_to_its_12_nearest_Al_Å": [2.839, 2.848, 2.857, 2.866, 2.875]}}, "uniaxial_stress_along_[1 0 0]": {"strain_%": [-1.0, 0.0, 1.0], "stress_GPa": [-0.74, 0.0, 0.73], "volume_change_per_unit_strain": 0.3, "defect": {"change_in_formation_energy_meV": [9, 0, -9], "mean_distance_from_Hf_to_its_12_nearest_Al_Å": [2.855, 2.857, 2.86]}}}, "run_times": ["PBEsol relaxation, in the DFT code (108 atoms): 20 s on 16 vCPUs (Intel Xeon 6975P-C).", "PBEsol relaxation and search for lower states of the perfect supercell, in the DFT code (108 atoms): 41 s on 16 vCPUs (AMD EPYC).", "PBEsol relaxation and search for lower states, in the DFT code (108 atoms): 219 s on 16 vCPUs (AMD EPYC 9755).", "PBEsol relaxations and searches for lower states under strain of the perfect supercell, in the DFT code, 3 runs (108 atoms): 75 to 304 s each on 16 vCPUs (AMD EPYC).", "PBEsol relaxations and searches for lower states under strain, in the DFT code, 3 runs (108 atoms): 631 to 1,269 s each on 16 vCPUs (AMD EPYC 9755, Intel Xeon).", "r²SCAN relaxation and search for lower states of the perfect supercell, in the DFT code (108 atoms): 57 s on 16 vCPUs (AMD EPYC).", "r²SCAN relaxation and search for lower states, in the DFT code (108 atoms): 309 s on 16 vCPUs (Intel Xeon).", "RPBE relaxation and search for lower states of the perfect supercell, in the DFT code (108 atoms): 39 s on 16 vCPUs (AMD EPYC).", "RPBE relaxation and search for lower states, in the DFT code (108 atoms): 119 s on 16 vCPUs (AMD EPYC)."]}